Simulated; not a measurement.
{"formula": "SrFeIO6", "space_group": "P312", "property": "altermagnetism and spin splitting", "method": {"name": "r²SCAN", "program": "dft", "known_error": "Its classing of a given order agreed with a second analysis for all 137 antiferromagnets in our tests, so it is as sure as the calculated order and structure."}, "notes": ["These values belong to the calculated collinear order, which may well not be the real one, and another order would have others.", "The values leave out spin–orbit coupling.", "The remaining notes are on the crystal's structure and ground state.", "A non-collinear magnetic order, of which none was calculated, may be lower.", "r²SCAN can choose the wrong magnetic order, or give one to a crystal that really has none."], "caution": "The crystal's structure or ground state is in some doubt; see the notes after the results.", "values": {"is_altermagnet": false, "largest_spin_moment_within_a_sphere_μB": 3.93}, "structure": {"cell": {"a": 5.202, "c": 5.35}, "sites": [["Sr", "1a", 0, 0, 0], ["Fe", "1d", "1/3", "2/3", 0.5], ["I", "1f", "2/3", "1/3", 0.5], ["O", "6l", 0.3876, 0.0199, 0.7007]], "relaxed_in": "r²SCAN", "starting_structure": "a calculated one, made by putting other elements into a structure from the Materials Project or the Crystallography Open Database and relaxing it with the learned potential PET-OMat"}, "ground_state": {"method": "r²SCAN", "program": "dft", "energy_above_hull_meV_per_atom": 0, "magnetic_order": "antiferromagnetic"}, "notes_on_the_results": {"notes": ["In the calculated order, spins are opposed in 2/3 of the Fe–Fe pairs at 5.20 Å and in all at 5.35 Å. The real crystal's pattern can be another.", "It isn't an altermagnet, since a translation takes one spin's atoms to the other's, which makes the two spins' bands the same at every k-point. None of the orders that were searched is one.", "The remaining notes are on the crystal's structure and ground state.", "Without a U, the gap in r²SCAN of a compound with moments on an open d shell can be several times too narrow."]}}